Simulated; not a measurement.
{"formula": "Y2MgPt4Al3", "space_group": "P-4m2", "property": "Bader charges", "method": {"name": "r²SCAN, with Bader's analysis of the density", "program": "our DFT code", "known_error": "In our tests on over 100 crystals, our DFT code's and VASP's mean charges of an element differed by 0.01 e in the median, and by about 0.3 e at most, in perchlorates, where our DFT code's match a calculation with all the electrons."}, "notes": ["Sites are numbered by element in the order of the structure's list, and are given only where an element's atoms differ by 0.05 e or more.", "A Bader charge is not an oxidation state: in a salt it's usually smaller, and in an alloy it also counts how the atoms share the space.", "Our own script averages the atoms' charges, and gives any maximum of the density on a bond between two like atoms of a non-metal or metalloid to those atoms.", "Electrons between the atoms, as in an electride, count as an atom's unless the density has a maximum there.", "The values leave out spin–orbit coupling."], "structure": {"cell": {"a": 4.111, "c": 10.967}, "sites": [["Y", "2g", 0, 0.5, 0.2541], ["Mg", "1a", 0, 0, 0], ["Pt", "1c", 0.5, 0.5, 0.5], ["Pt", "1d", 0, 0, 0.5], ["Pt", "2g", 0, 0.5, 0.8526], ["Al", "1b", 0.5, 0.5, 0], ["Al", "2g", 0, 0.5, 0.6282]], "relaxed_in": "r²SCAN", "starting_structure": "a calculated one from the Alexandria database"}, "values": {"mean_charges_e": {"Y": 1.82, "Mg": 1.57, "Pt": -2.63, "Al": 1.77}, "charges_of_unlike_sites_e": {"Pt1": -1.99, "Pt2": -2.01, "Pt3": -3.25, "Al1": 1.54, "Al2": 1.88}, "mean_basin_volumes_Å3": {"Y": 15.6, "Mg": 5.6, "Pt": 31.4, "Al": 7.7}}, "ground_state": {"method": "r²SCAN", "program": "our DFT code", "energy_above_hull_meV_per_atom": 45, "magnetic_order": "none"}, "run_times": {"this_property": ["Our DFT code, r²SCAN single point with Bader charges (10 atoms, 486 k-points): 58 s on 4 vCPUs (Intel Xeon)."]}}